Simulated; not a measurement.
{"formula": "Zr2RuPtSb2", "space_group": "I-42d", "property": "Pockels effect", "method": {"name": "r²SCAN perturbation theory for χ⁽²⁾, the Raman tensors, the Born charges and the vibrations at Γ, in a clamped cell at 0 K and at low optical frequency", "program": "The DFT code, with our own scripts for combining those by Veithen, Gonze and Ghosez's formula", "known_error": "In our tests on three crystals whose gaps in r²SCAN are under 1.5 eV, CdSe's r was 0.9 times the measured one, GaAs's 1.4 times, and CuCl's had the wrong sign."}, "notes": ["r is in Voigt's notation, with x, y and z along a, b and c. Symmetry gives the entries that aren't listed, and all change sign in the inverted crystal.", "Each largest value is over all polarisations of the light and directions of the field. The field's sense, which isn't given, is the one that makes r positive, and its parts' signs follow that.", "A field E changes the refractive index n by −n³rE/2.", "A direction in square brackets is a lattice vector's.", "The values leave out spin–orbit coupling.", "The remaining notes are on the crystal's structure and ground state.", "The gap in r²SCAN is typically 20 to 30% too narrow, by our tests."], "structure": {"cell": {"a": 6.347, "c": 12.655}, "sites": [["Zr", "8d", 0.2464, 0.25, 0.125], ["Ru", "4a", 0, 0, 0], ["Pt", "4b", 0, 0, 0.5], ["Sb", "8d", 0.7597, 0.25, 0.125]], "relaxed_in": "r²SCAN", "starting_structure": "a calculated one from the Open Quantum Materials Database"}, "values": {"largest_r_pm_per_V": 0.43, "largest_n3r_pm_per_V": 27.9, "largest_n3r_over_the_permittivity_along_the_field_pm_per_V": 1.17, "of_the_largest_r": {"light_polarised": "along [110]", "field": "along c", "electrons_part_pm_per_V": -0.78, "ions_part_pm_per_V": 1.21, "clamped_permittivity_along_the_field": 23.9, "vibrations_that_give_most": [{"frequency_cm-1": 205, "part_pm_per_V": 1.0, "kinetic_energy": "57% on Zr and 35% on Ru"}, {"frequency_cm-1": 128, "part_pm_per_V": 0.25, "kinetic_energy": "39% on Zr, 35% on Sb and 24% on Pt"}]}, "r_pm_per_V": {"r63": 0.43, "r41": 0.2}, "electrons_parts_pm_per_V": {"r63": -0.78, "r41": -0.78}, "ions_parts_pm_per_V": {"r63": 1.21, "r41": 0.98}, "refractive_indices_for_light_polarised": {"across c": 4.009, "along c": 4.006}}, "ground_state": {"method": "r²SCAN", "program": "dft", "energy_above_hull_meV_per_atom": 0, "magnetic_order": "none"}, "notes_on_the_results": {"notes": ["The electrons' response keeps r²SCAN's own gap, which is about 1.4 eV on its k-mesh, though a mesh can miss the band edges. The cell is clamped, as above its acoustic resonances, so the part that a piezoelectric strain adds is left out.", "The product n³r is largest for about the same light and field as r.", "The ratio of n³r to the clamped permittivity along the field is largest for about the same light and field as r."]}, "run_times": {"this_property": ["r²SCAN DFPT Raman tensors and χ⁽²⁾ with their ground state (12 atoms, 4×4×4 k-mesh, 5×5×5 k-mesh for the density and further k-points of its own for the field's response): 2.8 min on 16 vCPUs (AMD EPYC).", "r²SCAN DFPT Γ-point phonons, permittivity and Born charges with their ground state (12 atoms, 75 k-points, further k-points of its own for the field's response): 34 s on 16 vCPUs (AMD EPYC).", "Together these used 54 vCPU-minutes."]}}